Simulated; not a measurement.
{"material": "amorphous Nd₀.₇P₀.₃O₁.₈ on GaN", "family": "amorphous insulators on GaN and silicon carbide", "design": {"channel": "GaN", "host": "Nd", "guest": "P", "share": 0.3, "nitrogen": 0}, "what": "one periodic stack of amorphous Nd₀.₇P₀.₃O₁.₈ and GaN(0001), with two interfaces", "formula": "Ga120Nd25H18N120O74P11", "method": "Quenched from the melt with the learned potential PET-MAD, and partly relaxed in r²SCAN (our DFT code) with the channel's inner planes held. The barriers use this stack's line-up, HSE06 edges for the channel, and dielectric-dependent PBE0 edges for the vibrating glass. The channel is two mirrored halves, whose backs are capped with hydrogen and face each other across a gap.", "check_against_measurements": {"summary": "Barriers for holes were compared with 18 photoemission values from three groups, mostly of simple oxides on GaN. A change of insulator within one group's values was 0.63 eV off, against 1.03 eV for predicting no change, but among the metal oxides alone it was hardly better than predicting no change. Barriers for electrons failed the same check (1.6 eV off, no better than no change), and oxynitrides, the interface's own dipole and the other properties are unchecked.", "properties": {"barrier for holes": {"bar": "missed, with an error in a change of 0.63 eV, where 0.5 was allowed and predicting no change gives 1.03", "least_change_taken_as_resolved": "0.65 eV"}}, "failed": {"barrier for electrons": "an error in a change of 1.63 eV, against a bar of 0.50 and 1.60 for predicting no change"}}, "known_limit": "Against 12 measured cases on GaN and SiC, ten of this method's conduction edges were within about 0.8 eV, as often high as low. MgO's was about 3 eV too low, and that of an oxide of Al and Ti 1.5 eV too high. So a change in the barrier for electrons between insulators was no better than predicting none. Where our DFT code holds a lanthanide's 4f shell in the core, it uses pslibrary's PAW files with an added f projector. That projector was set by agreement with VASP, so a repeat in VASP isn't wholly independent.", "caveats": ["The learned potential treated Nd as La. DFT has Nd with its 4f shell in the core, so the edges leave out any 4f levels.", "By our own rule, a cell is partly crystallised if its cations' strongest Bragg peak is over half a perfect crystal's. Glassy ones have 0.15 to 0.4 of it, and some lie between.", "The hybrid's gaps of these glasses can miss those of real films by about 2 eV either way. Silica's is 9.9 eV against a measured 8.9 (Afanas'ev and Stesmans, 2000), and MgO's barriers on GaN are 2.3 eV for holes and 0.1 for electrons, against a measured 1.2 and 2.8 (Supardan and colleagues, 2019)."], "quench_ps": 13.8, "partly_crystallised": false, "strongest_bragg_peak_of_the_cations": 0.327, "barriers_ev": {"electrons": 2.129, "holes": 1.078}, "r2scan_gap_at_one_k_point_ev": 2.372, "largest_force_left_ev_angstrom": 0.242, "structure_from_learned_potential": {"lattice_angstrom": [[9.567, 5.524, 0.0], [-9.567, 5.524, 0.0], [0.0, 0.0, 46.404]], "sites_fractional": [["Ga", 0.9989, 0.5024, 0.6002], ["Ga", 0.1633, 0.8358, 0.6046], ["Ga", 0.9886, 0.0005, 0.6062], ["Ga", 0.1493, 0.3086, 0.6053], ["Ga", 0.3327, 0.6609, 0.6052], ["Ga", 0.3256, 0.1638, 0.6053], ["Ga", 0.5014, 0.4977, 0.6067], ["Ga", 0.6681, 0.8352, 0.603], ["Ga", 0.4986, 0.0006, 0.6029], ["Ga", 0.6768, 0.3411, 0.6047], ["Ga", 0.8355, 0.6904, 0.6027], ["Ga", 0.8286, 0.1618, 0.6074], ["N", 0.168, 0.6684, 0.5923], ["N", 0.3319, 0.9993, 0.5919], ["N", 0.1649, 0.1588, 0.5885], ["N", 0.3249, 0.4873, 0.5938], ["N", 0.4941, 0.8295, 0.5906], ["N", 0.5011, 0.3302, 0.5926], ["N", 0.6575, 0.6641, 0.5893], ["N", 0.8275, 0.0036, 0.5898], ["N", 0.6676, 0.169, 0.5911], ["N", 0.8378, 0.5153, 0.5914], ["N", 0.0078, 0.8422, 0.5889], ["N", 0.9928, 0.3321, 0.5924], ["Ga", 0.1682, 0.6684, 0.5485], ["Ga", 0.333, 0.0006, 0.549], ["Ga", 0.1665, 0.165, 0.5479], ["Ga", 0.3326, 0.4974, 0.5499], ["Ga", 0.4995, 0.8328, 0.5486], ["Ga", 0.4996, 0.3327, 0.5496], ["Ga", 0.6648, 0.6661, 0.548], ["Ga", 0.8334, 0.0008, 0.5484], ["Ga", 0.6676, 0.167, 0.549], ["Ga", 0.8327, 0.5021, 0.5483], ["Ga", 0.0015, 0.8354, 0.548], ["Ga", 0.9987, 0.3313, 0.5487], ["N", 0.0, 0.5, 0.5349], ["N", 0.1667, 0.8333, 0.5349], ["N", 0.0, 0.0, 0.5349], ["N", 0.1667, 0.3333, 0.5349], ["N", 0.3333, 0.6667, 0.5349], ["N", 0.3333, 0.1667, 0.5349], ["N", 0.5, 0.5, 0.5349], ["N", 0.6667, 0.8333, 0.5349], ["N", 0.5, 0.0, 0.5349], ["N", 0.6667, 0.3333, 0.5349], ["N", 0.8333, 0.6667, 0.5349], ["N", 0.8333, 0.1667, 0.5349], ["Ga", 0.0, 0.5, 0.4927], ["Ga", 0.1667, 0.8333, 0.4927], ["Ga", 0.0, 0.0, 0.4927], ["Ga", 0.1667, 0.3333, 0.4927], ["Ga", 0.3333, 0.6667, 0.4927], ["Ga", 0.3333, 0.1667, 0.4927], ["Ga", 0.5, 0.5, 0.4927], ["Ga", 0.6667, 0.8333, 0.4927], ["Ga", 0.5, 0.0, 0.4927], ["Ga", 0.6667, 0.3333, 0.4927], ["Ga", 0.8333, 0.6667, 0.4927], ["Ga", 0.8333, 0.1667, 0.4927], ["N", 0.1667, 0.6667, 0.4789], ["N", 0.3333, 1.0, 0.4789], ["N", 0.1667, 0.1667, 0.4789], ["N", 0.3333, 0.5, 0.4789], ["N", 0.5, 0.8333, 0.4789], ["N", 0.5, 0.3333, 0.4789], ["N", 0.6667, 0.6667, 0.4789], ["N", 0.8333, 1.0, 0.4789], ["N", 0.6667, 0.1667, 0.4789], ["N", 0.8333, 0.5, 0.4789], ["N", 0.0, 0.8333, 0.4789], ["N", 1.0, 0.3333, 0.4789], ["Ga", 0.1667, 0.6667, 0.4367], ["Ga", 0.3333, 1.0, 0.4367], ["Ga", 0.1667, 0.1667, 0.4367], ["Ga", 0.3333, 0.5, 0.4367], ["Ga", 0.5, 0.8333, 0.4367], ["Ga", 0.5, 0.3333, 0.4367], ["Ga", 0.6667, 0.6667, 0.4367], ["Ga", 0.8333, 1.0, 0.4367], ["Ga", 0.6667, 0.1667, 0.4367], ["Ga", 0.8333, 0.5, 0.4367], ["Ga", 0.0, 0.8333, 0.4367], ["Ga", 1.0, 0.3333, 0.4367], ["N", 0.0, 0.5, 0.4229], ["N", 0.1667, 0.8333, 0.4229], ["N", 0.0, 0.0, 0.4229], ["N", 0.1667, 0.3333, 0.4229], ["N", 0.3333, 0.6667, 0.4229], ["N", 0.3333, 0.1667, 0.4229], ["N", 0.5, 0.5, 0.4229], ["N", 0.6667, 0.8333, 0.4229], ["N", 0.5, 0.0, 0.4229], ["N", 0.6667, 0.3333, 0.4229], ["N", 0.8333, 0.6667, 0.4229], ["N", 0.8333, 0.1667, 0.4229], ["Ga", 0.0, 0.5, 0.3808], ["Ga", 0.1667, 0.8333, 0.3808], ["Ga", 0.0, 0.0, 0.3808], ["Ga", 0.1667, 0.3333, 0.3808], ["Ga", 0.3333, 0.6667, 0.3808], ["Ga", 0.3333, 0.1667, 0.3808], ["Ga", 0.5, 0.5, 0.3808], ["Ga", 0.6667, 0.8333, 0.3808], ["Ga", 0.5, 0.0, 0.3808], ["Ga", 0.6667, 0.3333, 0.3808], ["Ga", 0.8333, 0.6667, 0.3808], ["Ga", 0.8333, 0.1667, 0.3808], ["N", 0.1667, 0.6667, 0.367], ["N", 0.3333, 1.0, 0.367], ["N", 0.1667, 0.1667, 0.367], ["N", 0.3333, 0.5, 0.367], ["N", 0.5, 0.8333, 0.367], ["N", 0.5, 0.3333, 0.367], ["N", 0.6667, 0.6667, 0.367], ["N", 0.8333, 1.0, 0.367], ["N", 0.6667, 0.1667, 0.367], ["N", 0.8333, 0.5, 0.367], ["N", 0.0, 0.8333, 0.367], ["N", 1.0, 0.3333, 0.367], ["H", 0.3333, 1.0, 0.345], ["H", 0.1667, 0.1667, 0.345], ["H", 0.3333, 0.5, 0.345], ["H", 0.5, 0.8333, 0.345], ["H", 0.6667, 0.6667, 0.345], ["H", 0.6667, 0.1667, 0.345], ["H", 0.8333, 0.5, 0.345], ["H", 0.0, 0.8333, 0.345], ["H", 1.0, 0.3333, 0.345], ["Ga", 0.9992, 0.5088, 0.0008], ["Ga", 0.1722, 0.8347, 0.9993], ["Ga", 0.998, 0.9931, 0.9958], ["Ga", 0.1731, 0.332, 0.0001], ["Ga", 0.3368, 0.6631, 0.9976], ["Ga", 0.3383, 0.1669, 0.0013], ["Ga", 0.5199, 0.5051, 0.0022], ["Ga", 0.67, 0.841, 0.9998], ["Ga", 0.5037, 0.0025, 0.9984], ["Ga", 0.6675, 0.3332, 0.01], ["Ga", 0.8097, 0.652, 0.001], ["Ga", 0.8437, 0.1784, 0.9976], ["N", 0.1725, 0.668, 0.0132], ["N", 0.3372, 0.0002, 0.0139], ["N", 0.1656, 0.1599, 0.0129], ["N", 0.3441, 0.4996, 0.0124], ["N", 0.499, 0.8345, 0.0126], ["N", 0.5012, 0.3334, 0.0166], ["N", 0.6673, 0.6793, 0.0172], ["N", 0.8402, 0.0087, 0.0119], ["N", 0.6716, 0.167, 0.0138], ["N", 0.8323, 0.5013, 0.016], ["N", 0.9924, 0.8217, 0.0109], ["N", 0.0079, 0.3429, 0.0131], ["Ga", 0.1686, 0.6675, 0.0555], ["Ga", 0.3341, 0.9996, 0.0559], ["Ga", 0.1655, 0.165, 0.0554], ["Ga", 0.3346, 0.5007, 0.0554], ["Ga", 0.4996, 0.8328, 0.0551], ["Ga", 0.4978, 0.3332, 0.0582], ["Ga", 0.667, 0.6689, 0.0578], ["Ga", 0.835, 0.0011, 0.0548], ["Ga", 0.6672, 0.1635, 0.0567], ["Ga", 0.8357, 0.5025, 0.058], ["Ga", 0.9992, 0.8326, 0.0547], ["Ga", 0.0008, 0.3342, 0.0555], ["N", 0.0, 0.5, 0.0698], ["N", 0.1667, 0.8333, 0.0698], ["N", 0.0, 0.0, 0.0698], ["N", 0.1667, 0.3333, 0.0698], ["N", 0.3333, 0.6667, 0.0698], ["N", 0.3333, 0.1667, 0.0698], ["N", 0.5, 0.5, 0.0698], ["N", 0.6667, 0.8333, 0.0698], ["N", 0.5, 0.0, 0.0698], ["N", 0.6667, 0.3333, 0.0698], ["N", 0.8333, 0.6667, 0.0698], ["N", 0.8333, 0.1667, 0.0698], ["Ga", 0.0, 0.5, 0.1119], ["Ga", 0.1667, 0.8333, 0.1119], ["Ga", 0.0, 0.0, 0.1119], ["Ga", 0.1667, 0.3333, 0.1119], ["Ga", 0.3333, 0.6667, 0.1119], ["Ga", 0.3333, 0.1667, 0.1119], ["Ga", 0.5, 0.5, 0.1119], ["Ga", 0.6667, 0.8333, 0.1119], ["Ga", 0.5, 0.0, 0.1119], ["Ga", 0.6667, 0.3333, 0.1119], ["Ga", 0.8333, 0.6667, 0.1119], ["Ga", 0.8333, 0.1667, 0.1119], ["N", 0.1667, 0.6667, 0.1257], ["N", 0.3333, 1.0, 0.1257], ["N", 0.1667, 0.1667, 0.1257], ["N", 0.3333, 0.5, 0.1257], ["N", 0.5, 0.8333, 0.1257], ["N", 0.5, 0.3333, 0.1257], ["N", 0.6667, 0.6667, 0.1257], ["N", 0.8333, 1.0, 0.1257], ["N", 0.6667, 0.1667, 0.1257], ["N", 0.8333, 0.5, 0.1257], ["N", 0.0, 0.8333, 0.1257], ["N", 1.0, 0.3333, 0.1257], ["Ga", 0.1667, 0.6667, 0.1679], ["Ga", 0.3333, 1.0, 0.1679], ["Ga", 0.1667, 0.1667, 0.1679], ["Ga", 0.3333, 0.5, 0.1679], ["Ga", 0.5, 0.8333, 0.1679], ["Ga", 0.5, 0.3333, 0.1679], ["Ga", 0.6667, 0.6667, 0.1679], ["Ga", 0.8333, 1.0, 0.1679], ["Ga", 0.6667, 0.1667, 0.1679], ["Ga", 0.8333, 0.5, 0.1679], ["Ga", 0.0, 0.8333, 0.1679], ["Ga", 1.0, 0.3333, 0.1679], ["N", 0.0, 0.5, 0.1817], ["N", 0.1667, 0.8333, 0.1817], ["N", 0.0, 0.0, 0.1817], ["N", 0.1667, 0.3333, 0.1817], ["N", 0.3333, 0.6667, 0.1817], ["N", 0.3333, 0.1667, 0.1817], ["N", 0.5, 0.5, 0.1817], ["N", 0.6667, 0.8333, 0.1817], ["N", 0.5, 0.0, 0.1817], ["N", 0.6667, 0.3333, 0.1817], ["N", 0.8333, 0.6667, 0.1817], ["N", 0.8333, 0.1667, 0.1817], ["Ga", 0.0, 0.5, 0.2239], ["Ga", 0.1667, 0.8333, 0.2239], ["Ga", 0.0, 0.0, 0.2239], ["Ga", 0.1667, 0.3333, 0.2239], ["Ga", 0.3333, 0.6667, 0.2239], ["Ga", 0.3333, 0.1667, 0.2239], ["Ga", 0.5, 0.5, 0.2239], ["Ga", 0.6667, 0.8333, 0.2239], ["Ga", 0.5, 0.0, 0.2239], ["Ga", 0.6667, 0.3333, 0.2239], ["Ga", 0.8333, 0.6667, 0.2239], ["Ga", 0.8333, 0.1667, 0.2239], ["N", 0.1667, 0.6667, 0.2377], ["N", 0.3333, 1.0, 0.2377], ["N", 0.1667, 0.1667, 0.2377], ["N", 0.3333, 0.5, 0.2377], ["N", 0.5, 0.8333, 0.2377], ["N", 0.5, 0.3333, 0.2377], ["N", 0.6667, 0.6667, 0.2377], ["N", 0.8333, 1.0, 0.2377], ["N", 0.6667, 0.1667, 0.2377], ["N", 0.8333, 0.5, 0.2377], ["N", 0.0, 0.8333, 0.2377], ["N", 1.0, 0.3333, 0.2377], ["H", 0.3333, 1.0, 0.2596], ["H", 0.1667, 0.1667, 0.2596], ["H", 0.3333, 0.5, 0.2596], ["H", 0.5, 0.8333, 0.2596], ["H", 0.6667, 0.6667, 0.2596], ["H", 0.6667, 0.1667, 0.2596], ["H", 0.8333, 0.5, 0.2596], ["H", 0.0, 0.8333, 0.2596], ["H", 1.0, 0.3333, 0.2596], ["Nd", 0.4936, 0.1273, 0.8034], ["O", 0.1408, 0.8388, 0.645], ["O", 0.8244, 0.712, 0.7908], ["O", 0.9027, 0.6574, 0.6644], ["O", 0.3873, 0.3312, 0.8212], ["Nd", 0.9391, 0.8453, 0.8321], ["Nd", 0.543, 0.8348, 0.8526], ["O", 0.0052, 0.9743, 0.9561], ["O", 0.028, 0.1983, 0.9066], ["O", 0.9884, 0.0245, 0.7971], ["O", 0.6216, 0.0653, 0.8323], ["O", 0.6268, 0.5787, 0.8616], ["P", 0.5444, 0.8236, 0.77], ["O", 0.905, 0.3507, 0.8245], ["O", 0.2662, 0.5969, 0.6975], ["O", 0.3935, 0.1905, 0.7615], ["P", 0.3232, 0.1248, 0.7325], ["O", 0.3817, 0.034, 0.7209], ["O", 0.0475, 0.6836, 0.8167], ["O", 0.6347, 0.4979, 0.6992], ["O", 0.712, 0.2067, 0.7764], ["O", 0.271, 0.4156, 0.6677], ["O", 0.5092, 0.0056, 0.6442], ["O", 0.1731, 0.3241, 0.9608], ["O", 0.167, 0.9501, 0.8704], ["Nd", 0.5219, 0.2896, 0.6676], ["O", 0.7038, 0.9191, 0.7655], ["O", 0.7626, 0.889, 0.8376], ["O", 0.6708, 0.8325, 0.9604], ["O", 0.7532, 0.717, 0.7238], ["O", 0.1112, 0.7497, 0.6957], ["Nd", 0.7316, 0.2801, 0.8603], ["P", 0.1829, 0.7912, 0.8002], ["Nd", 0.1293, 0.1583, 0.6763], ["O", 0.02, 0.391, 0.8826], ["Nd", 0.0747, 0.4328, 0.9366], ["O", 0.1888, 0.9333, 0.7982], ["P", 0.3238, 0.0116, 0.8765], ["O", 0.6092, 0.4939, 0.7519], ["O", 0.476, 0.7256, 0.7434], ["Nd", 0.6763, 0.1136, 0.7311], ["O", 0.3027, 0.1686, 0.645], ["Nd", 0.2942, 0.7887, 0.7267], ["O", 0.1297, 0.6626, 0.9104], ["O", 0.9118, 0.1018, 0.7294], ["Nd", 0.1506, 0.6366, 0.8606], ["O", 0.3885, 0.392, 0.9136], ["O", 0.6573, 0.5404, 0.9709], ["Nd", 0.8338, 0.1112, 0.8095], ["Nd", 0.8787, 0.4395, 0.6844], ["Nd", 0.5755, 0.5358, 0.8008], ["O", 0.1918, 0.8456, 0.9598], ["Nd", 0.5822, 0.2453, 0.9356], ["O", 0.93, 0.3349, 0.7277], ["Nd", 0.3642, 0.4086, 0.866], ["O", 0.4214, 0.1308, 0.8564], ["O", 0.6239, 0.8546, 0.6429], ["O", 0.1689, 0.7276, 0.7697], ["O", 0.3547, 0.2413, 0.7099], ["Nd", 0.7601, 0.0245, 0.9273], ["O", 0.1131, 0.2538, 0.8544], ["Nd", 0.5378, 0.6264, 0.9342], ["P", 0.0059, 0.2452, 0.8763], ["Nd", 0.2057, 0.1628, 0.9335], ["O", 0.5615, 0.5198, 0.6445], ["Nd", 0.3907, 0.484, 0.7257], ["O", 0.8539, 0.2165, 0.9585], ["O", 0.5175, 0.7417, 0.7978], ["O", 0.6838, 0.4286, 0.8942], ["O", 0.1644, 0.0451, 0.7375], ["O", 0.7263, 0.36, 0.6431], ["P", 0.7153, 0.5623, 0.7276], ["O", 0.3546, 0.0679, 0.9084], ["O", 0.0267, 0.2756, 0.7707], ["O", 0.8472, 0.8294, 0.6301], ["O", 0.3564, 0.8888, 0.8763], ["O", 0.8783, 0.6304, 0.8675], ["O", 0.3331, 0.6436, 0.9572], ["O", 0.3859, 0.1994, 0.9632], ["P", 0.2355, 0.5335, 0.6665], ["O", 0.7596, 0.676, 0.9086], ["P", 0.7365, 0.579, 0.8825], ["O", 0.3311, 0.6521, 0.6457], ["Nd", 0.9912, 0.7291, 0.9353], ["O", 0.082, 0.4749, 0.6572], ["O", 0.6617, 0.3764, 0.8136], ["Nd", 0.7144, 0.72, 0.6689], ["O", 0.034, 0.1647, 0.6336], ["O", 0.6709, 0.2616, 0.6998], ["O", 0.5583, 0.8185, 0.9059], ["O", 0.7708, 0.1148, 0.6477], ["Nd", 0.8617, 0.4501, 0.787], ["Nd", 0.9198, 0.8899, 0.7561], ["O", 0.843, 0.5467, 0.7316], ["P", 0.6294, 0.9869, 0.6565], ["O", 0.3045, 0.8049, 0.8184], ["Nd", 0.2161, 0.2276, 0.7893], ["O", 0.8574, 0.1422, 0.8668], ["O", 0.9704, 0.5386, 0.9621], ["O", 0.6124, 0.9575, 0.6887], ["O", 0.5331, 0.0277, 0.9589], ["O", 0.6679, 0.1565, 0.9049], ["O", 0.1456, 0.3091, 0.7222], ["Nd", 0.3676, 0.8426, 0.9291], ["O", 0.339, 0.6039, 0.8612], ["P", 0.0445, 0.791, 0.6714], ["P", 0.0061, 0.2576, 0.7379], ["O", 0.4819, 0.9229, 0.7676], ["O", 0.0106, 0.9029, 0.682], ["O", 0.3564, 0.4441, 0.7707]]}, "structure_after_r2scan": {"lattice_angstrom": [[9.567, 5.524, 0.0], [-9.567, 5.524, 0.0], [0.0, 0.0, 46.404]], "sites_fractional": [["Ga", 0.0019, 0.5006, 0.6006], ["Ga", 0.1664, 0.8328, 0.6045], ["Ga", 0.9921, 0.9985, 0.6074], ["Ga", 0.1526, 0.3054, 0.6067], ["Ga", 0.3352, 0.6585, 0.6058], ["Ga", 0.3308, 0.1632, 0.6062], ["Ga", 0.5067, 0.4981, 0.6074], ["Ga", 0.6726, 0.8323, 0.6042], ["Ga", 0.5009, 0.9972, 0.6035], ["Ga", 0.6793, 0.3395, 0.6056], ["Ga", 0.8388, 0.6878, 0.6027], ["Ga", 0.8292, 0.159, 0.6079], ["N", 0.1711, 0.6658, 0.5919], ["N", 0.3351, 0.9977, 0.592], ["N", 0.1692, 0.1574, 0.5891], ["N", 0.3281, 0.4853, 0.5941], ["N", 0.498, 0.8273, 0.5911], ["N", 0.5048, 0.3301, 0.5928], ["N", 0.661, 0.6633, 0.5893], ["N", 0.8311, 0.002, 0.5903], ["N", 0.6693, 0.1671, 0.5914], ["N", 0.8404, 0.513, 0.5914], ["N", 0.0114, 0.8409, 0.5889], ["N", 0.9955, 0.3291, 0.5931], ["Ga", 0.1686, 0.6681, 0.5487], ["Ga", 0.3333, 0.0006, 0.5493], ["Ga", 0.1671, 0.1649, 0.5485], ["Ga", 0.3329, 0.4968, 0.5505], ["Ga", 0.5, 0.8324, 0.5491], ["Ga", 0.5001, 0.3327, 0.5501], ["Ga", 0.665, 0.6661, 0.5482], ["Ga", 0.8336, 0.0004, 0.5489], ["Ga", 0.6677, 0.1668, 0.5493], ["Ga", 0.8331, 0.502, 0.5486], ["Ga", 0.0021, 0.8358, 0.5482], ["Ga", 0.9992, 0.3307, 0.5491], ["N", 0.0, 0.5, 0.5349], ["N", 0.1667, 0.8333, 0.5349], ["N", 0.0, 0.0, 0.5349], ["N", 0.1667, 0.3333, 0.5349], ["N", 0.3333, 0.6667, 0.5349], ["N", 0.3333, 0.1667, 0.5349], ["N", 0.5, 0.5, 0.5349], ["N", 0.6667, 0.8333, 0.5349], ["N", 0.5, 0.0, 0.5349], ["N", 0.6667, 0.3333, 0.5349], ["N", 0.8333, 0.6667, 0.5349], ["N", 0.8333, 0.1667, 0.5349], ["Ga", 0.0, 0.5, 0.4927], ["Ga", 0.1667, 0.8333, 0.4927], ["Ga", 0.0, 0.0, 0.4927], ["Ga", 0.1667, 0.3333, 0.4927], ["Ga", 0.3333, 0.6667, 0.4927], ["Ga", 0.3333, 0.1667, 0.4927], ["Ga", 0.5, 0.5, 0.4927], ["Ga", 0.6667, 0.8333, 0.4927], ["Ga", 0.5, 0.0, 0.4927], ["Ga", 0.6667, 0.3333, 0.4927], ["Ga", 0.8333, 0.6667, 0.4927], ["Ga", 0.8333, 0.1667, 0.4927], ["N", 0.1667, 0.6667, 0.4789], ["N", 0.3333, 1.0, 0.4789], ["N", 0.1667, 0.1667, 0.4789], ["N", 0.3333, 0.5, 0.4789], ["N", 0.5, 0.8333, 0.4789], ["N", 0.5, 0.3333, 0.4789], ["N", 0.6667, 0.6667, 0.4789], ["N", 0.8333, 1.0, 0.4789], ["N", 0.6667, 0.1667, 0.4789], ["N", 0.8333, 0.5, 0.4789], ["N", 0.0, 0.8333, 0.4789], ["N", 1.0, 0.3333, 0.4789], ["Ga", 0.1667, 0.6667, 0.4367], ["Ga", 0.3333, 1.0, 0.4367], ["Ga", 0.1667, 0.1667, 0.4367], ["Ga", 0.3333, 0.5, 0.4367], ["Ga", 0.5, 0.8333, 0.4367], ["Ga", 0.5, 0.3333, 0.4367], ["Ga", 0.6667, 0.6667, 0.4367], ["Ga", 0.8333, 1.0, 0.4367], ["Ga", 0.6667, 0.1667, 0.4367], ["Ga", 0.8333, 0.5, 0.4367], ["Ga", 0.0, 0.8333, 0.4367], ["Ga", 1.0, 0.3333, 0.4367], ["N", 0.0, 0.5, 0.4229], ["N", 0.1667, 0.8333, 0.4229], ["N", 0.0, 0.0, 0.4229], ["N", 0.1667, 0.3333, 0.4229], ["N", 0.3333, 0.6667, 0.4229], ["N", 0.3333, 0.1667, 0.4229], ["N", 0.5, 0.5, 0.4229], ["N", 0.6667, 0.8333, 0.4229], ["N", 0.5, 0.0, 0.4229], ["N", 0.6667, 0.3333, 0.4229], ["N", 0.8333, 0.6667, 0.4229], ["N", 0.8333, 0.1667, 0.4229], ["Ga", 0.0, 0.5, 0.3808], ["Ga", 0.1667, 0.8333, 0.3808], ["Ga", 0.0, 0.0, 0.3808], ["Ga", 0.1667, 0.3333, 0.3808], ["Ga", 0.3333, 0.6667, 0.3808], ["Ga", 0.3333, 0.1667, 0.3808], ["Ga", 0.5, 0.5, 0.3808], ["Ga", 0.6667, 0.8333, 0.3808], ["Ga", 0.5, 0.0, 0.3808], ["Ga", 0.6667, 0.3333, 0.3808], ["Ga", 0.8333, 0.6667, 0.3808], ["Ga", 0.8333, 0.1667, 0.3808], ["N", 0.1667, 0.6667, 0.367], ["N", 0.3333, 1.0, 0.367], ["N", 0.1667, 0.1667, 0.367], ["N", 0.3333, 0.5, 0.367], ["N", 0.5, 0.8333, 0.367], ["N", 0.5, 0.3333, 0.367], ["N", 0.6667, 0.6667, 0.367], ["N", 0.8333, 1.0, 0.367], ["N", 0.6667, 0.1667, 0.367], ["N", 0.8333, 0.5, 0.367], ["N", 0.0, 0.8333, 0.367], ["N", 1.0, 0.3333, 0.367], ["H", 0.3333, 1.0, 0.345], ["H", 0.1667, 0.1667, 0.345], ["H", 0.3333, 0.5, 0.345], ["H", 0.5, 0.8333, 0.345], ["H", 0.6667, 0.6667, 0.345], ["H", 0.6667, 0.1667, 0.345], ["H", 0.8333, 0.5, 0.345], ["H", 0.0, 0.8333, 0.345], ["H", 1.0, 0.3333, 0.345], ["Ga", 0.9958, 0.5112, 0.0011], ["Ga", 0.1706, 0.8355, 0.9989], ["Ga", 0.9977, 0.9941, 0.9955], ["Ga", 0.1694, 0.3348, 0.9992], ["Ga", 0.3365, 0.6659, 0.9967], ["Ga", 0.3323, 0.1661, 0.9997], ["Ga", 0.5161, 0.5051, 0.001], ["Ga", 0.669, 0.8423, 0.9993], ["Ga", 0.5, 0.0022, 0.9969], ["Ga", 0.6642, 0.3318, 0.0076], ["Ga", 0.8079, 0.6527, 0.0012], ["Ga", 0.8407, 0.1806, 0.9984], ["N", 0.1715, 0.6689, 0.0131], ["N", 0.3353, 0.002, 0.0135], ["N", 0.1628, 0.163, 0.0126], ["N", 0.3416, 0.5009, 0.0119], ["N", 0.4981, 0.836, 0.0124], ["N", 0.498, 0.3322, 0.0153], ["N", 0.6646, 0.6787, 0.0168], ["N", 0.8396, 0.01, 0.0118], ["N", 0.6668, 0.1657, 0.0137], ["N", 0.827, 0.5002, 0.016], ["N", 0.9911, 0.8226, 0.0111], ["N", 0.0059, 0.3457, 0.0134], ["Ga", 0.1688, 0.6676, 0.0552], ["Ga", 0.3343, 0.0002, 0.0553], ["Ga", 0.1653, 0.1655, 0.0549], ["Ga", 0.3344, 0.5008, 0.0548], ["Ga", 0.4993, 0.8333, 0.0547], ["Ga", 0.4977, 0.3329, 0.0572], ["Ga", 0.6665, 0.6689, 0.0574], ["Ga", 0.835, 0.0012, 0.0545], ["Ga", 0.6663, 0.1638, 0.0563], ["Ga", 0.8342, 0.5015, 0.0577], ["Ga", 0.999, 0.8324, 0.0546], ["Ga", 0.001, 0.3347, 0.0554], ["N", 0.0, 0.5, 0.0698], ["N", 0.1667, 0.8333, 0.0698], ["N", 0.0, 0.0, 0.0698], ["N", 0.1667, 0.3333, 0.0698], ["N", 0.3333, 0.6667, 0.0698], ["N", 0.3333, 0.1667, 0.0698], ["N", 0.5, 0.5, 0.0698], ["N", 0.6667, 0.8333, 0.0698], ["N", 0.5, 0.0, 0.0698], ["N", 0.6667, 0.3333, 0.0698], ["N", 0.8333, 0.6667, 0.0698], ["N", 0.8333, 0.1667, 0.0698], ["Ga", 0.0, 0.5, 0.1119], ["Ga", 0.1667, 0.8333, 0.1119], ["Ga", 0.0, 0.0, 0.1119], ["Ga", 0.1667, 0.3333, 0.1119], ["Ga", 0.3333, 0.6667, 0.1119], ["Ga", 0.3333, 0.1667, 0.1119], ["Ga", 0.5, 0.5, 0.1119], ["Ga", 0.6667, 0.8333, 0.1119], ["Ga", 0.5, 0.0, 0.1119], ["Ga", 0.6667, 0.3333, 0.1119], ["Ga", 0.8333, 0.6667, 0.1119], ["Ga", 0.8333, 0.1667, 0.1119], ["N", 0.1667, 0.6667, 0.1257], ["N", 0.3333, 1.0, 0.1257], ["N", 0.1667, 0.1667, 0.1257], ["N", 0.3333, 0.5, 0.1257], ["N", 0.5, 0.8333, 0.1257], ["N", 0.5, 0.3333, 0.1257], ["N", 0.6667, 0.6667, 0.1257], ["N", 0.8333, 1.0, 0.1257], ["N", 0.6667, 0.1667, 0.1257], ["N", 0.8333, 0.5, 0.1257], ["N", 0.0, 0.8333, 0.1257], ["N", 1.0, 0.3333, 0.1257], ["Ga", 0.1667, 0.6667, 0.1679], ["Ga", 0.3333, 1.0, 0.1679], ["Ga", 0.1667, 0.1667, 0.1679], ["Ga", 0.3333, 0.5, 0.1679], ["Ga", 0.5, 0.8333, 0.1679], ["Ga", 0.5, 0.3333, 0.1679], ["Ga", 0.6667, 0.6667, 0.1679], ["Ga", 0.8333, 1.0, 0.1679], ["Ga", 0.6667, 0.1667, 0.1679], ["Ga", 0.8333, 0.5, 0.1679], ["Ga", 0.0, 0.8333, 0.1679], ["Ga", 1.0, 0.3333, 0.1679], ["N", 0.0, 0.5, 0.1817], ["N", 0.1667, 0.8333, 0.1817], ["N", 0.0, 0.0, 0.1817], ["N", 0.1667, 0.3333, 0.1817], ["N", 0.3333, 0.6667, 0.1817], ["N", 0.3333, 0.1667, 0.1817], ["N", 0.5, 0.5, 0.1817], ["N", 0.6667, 0.8333, 0.1817], ["N", 0.5, 0.0, 0.1817], ["N", 0.6667, 0.3333, 0.1817], ["N", 0.8333, 0.6667, 0.1817], ["N", 0.8333, 0.1667, 0.1817], ["Ga", 0.0, 0.5, 0.2239], ["Ga", 0.1667, 0.8333, 0.2239], ["Ga", 0.0, 0.0, 0.2239], ["Ga", 0.1667, 0.3333, 0.2239], ["Ga", 0.3333, 0.6667, 0.2239], ["Ga", 0.3333, 0.1667, 0.2239], ["Ga", 0.5, 0.5, 0.2239], ["Ga", 0.6667, 0.8333, 0.2239], ["Ga", 0.5, 0.0, 0.2239], ["Ga", 0.6667, 0.3333, 0.2239], ["Ga", 0.8333, 0.6667, 0.2239], ["Ga", 0.8333, 0.1667, 0.2239], ["N", 0.1667, 0.6667, 0.2377], ["N", 0.3333, 1.0, 0.2377], ["N", 0.1667, 0.1667, 0.2377], ["N", 0.3333, 0.5, 0.2377], ["N", 0.5, 0.8333, 0.2377], ["N", 0.5, 0.3333, 0.2377], ["N", 0.6667, 0.6667, 0.2377], ["N", 0.8333, 1.0, 0.2377], ["N", 0.6667, 0.1667, 0.2377], ["N", 0.8333, 0.5, 0.2377], ["N", 0.0, 0.8333, 0.2377], ["N", 1.0, 0.3333, 0.2377], ["H", 0.3333, 1.0, 0.2596], ["H", 0.1667, 0.1667, 0.2596], ["H", 0.3333, 0.5, 0.2596], ["H", 0.5, 0.8333, 0.2596], ["H", 0.6667, 0.6667, 0.2596], ["H", 0.6667, 0.1667, 0.2596], ["H", 0.8333, 0.5, 0.2596], ["H", 0.0, 0.8333, 0.2596], ["H", 1.0, 0.3333, 0.2596], ["Nd", 0.4842, 0.0918, 0.7999], ["O", 0.1451, 0.8219, 0.6445], ["O", 0.8148, 0.7062, 0.7915], ["O", 0.9095, 0.6524, 0.6669], ["O", 0.3671, 0.3529, 0.8244], ["Nd", 0.9315, 0.8405, 0.8304], ["Nd", 0.5448, 0.8334, 0.8535], ["O", 0.0136, 0.973, 0.9563], ["O", 0.9744, 0.1903, 0.913], ["O", 0.9904, 0.0351, 0.7994], ["O", 0.6126, 0.0519, 0.8323], ["O", 0.604, 0.5893, 0.8637], ["P", 0.5526, 0.8163, 0.769], ["O", 0.8889, 0.3398, 0.824], ["O", 0.282, 0.5928, 0.6982], ["O", 0.3781, 0.1783, 0.7642], ["P", 0.3196, 0.1175, 0.734], ["O", 0.3791, 0.0248, 0.7244], ["O", 0.0441, 0.6576, 0.8136], ["O", 0.6298, 0.5052, 0.7], ["O", 0.7048, 0.1939, 0.7758], ["O", 0.2747, 0.409, 0.6666], ["O", 0.5107, 0.9942, 0.6443], ["O", 0.1608, 0.3323, 0.9598], ["O", 0.1472, 0.9092, 0.8629], ["Nd", 0.5313, 0.302, 0.6693], ["O", 0.7122, 0.9149, 0.766], ["O", 0.7626, 0.8939, 0.839], ["O", 0.6748, 0.8403, 0.9601], ["O", 0.7854, 0.7231, 0.7232], ["O", 0.1259, 0.7561, 0.6966], ["Nd", 0.7066, 0.2679, 0.8568], ["P", 0.1648, 0.7787, 0.7961], ["Nd", 0.1448, 0.1551, 0.6773], ["O", 0.033, 0.3997, 0.8843], ["Nd", 0.0425, 0.4244, 0.9368], ["O", 0.1319, 0.8984, 0.7923], ["P", 0.3024, 0.9959, 0.8717], ["O", 0.6144, 0.505, 0.7522], ["O", 0.489, 0.7174, 0.7425], ["Nd", 0.6886, 0.1118, 0.7301], ["O", 0.3181, 0.1697, 0.6461], ["Nd", 0.3074, 0.786, 0.7262], ["O", 0.1129, 0.6653, 0.9101], ["O", 0.9137, 0.0907, 0.7283], ["Nd", 0.1458, 0.6535, 0.8602], ["O", 0.3985, 0.3825, 0.9137], ["O", 0.6457, 0.5413, 0.9694], ["Nd", 0.8282, 0.1066, 0.8102], ["Nd", 0.879, 0.4322, 0.6853], ["Nd", 0.5611, 0.529, 0.8001], ["O", 0.1908, 0.842, 0.9599], ["Nd", 0.5279, 0.2568, 0.926], ["O", 0.9302, 0.3208, 0.7251], ["Nd", 0.3484, 0.4254, 0.867], ["O", 0.3982, 0.109, 0.8505], ["O", 0.6309, 0.8475, 0.6444], ["O", 0.1715, 0.7203, 0.7662], ["O", 0.3643, 0.2378, 0.7113], ["Nd", 0.7218, 0.0391, 0.9293], ["O", 0.1158, 0.2313, 0.8687], ["Nd", 0.5438, 0.6426, 0.9334], ["P", 0.9938, 0.2432, 0.8811], ["Nd", 0.1818, 0.172, 0.9318], ["O", 0.5737, 0.5235, 0.6448], ["Nd", 0.3942, 0.4767, 0.7251], ["O", 0.8455, 0.229, 0.9605], ["O", 0.5184, 0.7371, 0.7975], ["O", 0.6701, 0.4258, 0.8887], ["O", 0.1597, 0.0441, 0.736], ["O", 0.7293, 0.3585, 0.6437], ["P", 0.7217, 0.564, 0.728], ["O", 0.3142, 0.0626, 0.9025], ["O", 0.0311, 0.2676, 0.7687], ["O", 0.8503, 0.8239, 0.6301], ["O", 0.3498, 0.8842, 0.8762], ["O", 0.8557, 0.6349, 0.8627], ["O", 0.3421, 0.6537, 0.9564], ["O", 0.3569, 0.1919, 0.9611], ["P", 0.2401, 0.5277, 0.6674], ["O", 0.7542, 0.6656, 0.9089], ["P", 0.7216, 0.5804, 0.8804], ["O", 0.3298, 0.6463, 0.6459], ["Nd", 0.9856, 0.7337, 0.9365], ["O", 0.0843, 0.4713, 0.6604], ["O", 0.6379, 0.3577, 0.8135], ["Nd", 0.73, 0.7211, 0.6701], ["O", 0.0422, 0.1593, 0.6351], ["O", 0.6684, 0.2552, 0.6996], ["O", 0.5496, 0.8229, 0.9059], ["O", 0.7722, 0.1085, 0.648], ["Nd", 0.836, 0.4358, 0.7879], ["Nd", 0.9277, 0.8932, 0.7589], ["O", 0.8333, 0.5229, 0.7311], ["P", 0.632, 0.9797, 0.6572], ["O", 0.2987, 0.833, 0.8142], ["Nd", 0.2154, 0.2298, 0.7899], ["O", 0.856, 0.1569, 0.8656], ["O", 0.961, 0.5451, 0.9632], ["O", 0.6141, 0.9531, 0.6895], ["O", 0.5209, 0.0199, 0.9572], ["O", 0.6415, 0.1632, 0.9034], ["O", 0.149, 0.3011, 0.7201], ["Nd", 0.3495, 0.8354, 0.928], ["O", 0.3283, 0.6165, 0.86], ["P", 0.0546, 0.7875, 0.6718], ["P", 0.0097, 0.2472, 0.7361], ["O", 0.4889, 0.9149, 0.765], ["O", 0.0238, 0.9055, 0.679], ["O", 0.3573, 0.4389, 0.77]]}, "definitions": "The barrier for holes is the channel's valence edge less the insulator's, and that for electrons is the insulator's conduction edge less the channel's. By our own rule, the glass's valence edge passes over one filled level for every 20 anions, which in oxides usually puts it 0.2 to 0.7 eV under the highest, and with nitrogen can put it further. Its conduction edge passes over up to as many empty levels that are spread over fewer than ten atoms.", "run_times": ["r²SCAN and HSE06 on the channel's crystal in our DFT code (4 atoms): 11 s on 16 vCPUs (Intel Xeon).", "melt, quench and vibrations of the glass with PET-MAD, 6 runs (101 atoms): 1,680 to 4,231 s each on 4 vCPUs (AMD EPYC).", "r²SCAN relaxation of the glass in our DFT code, 6 runs (101 atoms): 338 to 724 s each on 16 vCPUs (Intel Xeon).", "levels of the glass in our DFT code, once with HSE06 and twice with dielectric-dependent PBE0, 6 runs (101 atoms): 313 to 523 s each on 16 vCPUs (Intel Xeon).", "melt and quench of the insulator on the channel with PET-MAD, 10 runs (278 atoms): 534 to 1,595 s each on 16 vCPUs (AMD EPYC, Intel Xeon).", "r²SCAN relaxation of the stack in our DFT code, 10 runs (368 atoms): 575 to 1,674 s each on 16 vCPUs (Intel Xeon)."]}